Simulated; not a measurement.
{"formula": "Sc2FeRh9", "space_group": "P4/mmm", "property": "plasma frequency and Fermi velocity", "method": {"name": "r²SCAN", "program": "The DFT code and BoltzTraP2 26.3.1", "known_error": "In our tests on 28 metals, its plasma frequencies missed the measured ones by 13% in the median and were mostly too high, most of all in the magnets Fe and FeSn, at 1.7 and 2.6 times the measured."}, "notes": ["BoltzTraP2 interpolated the bands from 5325 irreducible k-points. The sums over the Fermi surface are at 300 K, without spin–orbit coupling. The plasma frequency is Drude's, unscreened. All electrons are taken to have one mean free path λ, which isn't calculated. Correlations that make electrons heavier are left out.", "These are the figures of the magnetic order that is given, and can change much with that order.", "The remaining notes are on the crystal's structure and ground state.", "r²SCAN puts the magnetic metals Cr, Fe and Co too low in energy beside many of their compounds, so one that has been made can seem unstable, most of all where that element is among its competing phases.", "r²SCAN can give a metal moments that are too large, or that the real one lacks, and can choose the wrong order."], "values": {"plasma_frequency_eV": 4.86, "rms_fermi_velocity_1e5_m_per_s": 4.0, "resistivity_times_mean_free_path_1e-16_ohm_m2": 9.35, "lowest_plasma_frequency_eV": 4.15, "highest_plasma_frequency_eV": 5.18, "resistivity_times_mean_free_path_along_best_axis_1e-16_ohm_m2": 8.46, "resistivity_times_mean_free_path_along_worst_axis_1e-16_ohm_m2": 11.8, "spin_polarisation_of_current_percent": 3}, "structure": {"cell": {"a": 3.851, "c": 11.616}, "sites": [["Sc", "2g", 0, 0, 0.3309], ["Fe", "1a", 0, 0, 0], ["Rh", "1c", 0.5, 0.5, 0], ["Rh", "2e", 0, 0.5, 0.5], ["Rh", "2h", 0.5, 0.5, 0.3299], ["Rh", "4i", 0, 0.5, 0.1571]], "relaxed_in": "r²SCAN", "starting_structure": "a calculated one from the Alexandria database"}, "ground_state": {"method": "r²SCAN", "program": "dft", "energy_above_hull_meV_per_atom": 25, "magnetic_order": "ferromagnetic"}, "notes_on_the_results": {"notes": ["The plasma frequency is 5.18 eV in the ab plane and 4.15 along c, with a root mean square of 4.86.", "The resistivity times λ is 8.46 × 10⁻¹⁶ Ω m² in the ab plane and 11.8 along c, with a harmonic mean of 9.35.", "The mean plasma frequency is 3.48 eV for the majority spin and 3.39 eV for the minority spin, which add in squares. In these sums the two spins have 0.33 and 0.48 states per eV and atom, with root-mean-square velocities of 4.47 and 3.64 × 10⁵ m/s. With one relaxation time, the current's spin polarisation is 3%, in favour of the majority spin."]}, "run_times": {"this_property": ["r²SCAN single point with band energies, 29 runs (12 atoms, 800 k-points, spin-polarised): from 28 s (bands at 56 k-points) to 58 s (bands at 320 k-points) on 16 vCPUs (AMD EPYC), summing to 20 min.", "BoltzTraP2, band interpolation and Boltzmann transport, 5 runs (12 atoms, 29 bands): from 9 s (56 irreducible k-points) to 44 s (1,944 irreducible k-points) on 4 vCPUs (AMD EPYC), summing to 1.8 min.", "BoltzTraP2, band interpolation and Boltzmann transport (12 atoms, 29 bands, 5,325 irreducible k-points): 2.8 min on 32 vCPUs (AMD EPYC).", "Together these used 7.0 vCPU-hours."]}}